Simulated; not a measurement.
{"step": "SiFI3* → SiI3* + F*", "face": "C49-TiSi₂(021)", "about": "Part of a network of reactions for the thermal atomic layer deposition of TiSi2 on itself. The slab was cut from the crystal at rev-vdW-DF2's lattice (a = 3.537, b = 13.585, c = 3.572 Å), and is 8.6 Å thick, with its lowest 56% of atoms held and Si outermost. In rev-vdW-DF2 it had the lowest surface energy, by only 0.1%, of 34 endings of 9 low-index faces that aren't polar, each in its smallest cell, at chemical potentials midway between those of the film's equilibria with its two neighbouring solids. In rev-vdW-DF2's tests of this slab with Cl, CO and an adatom, a finer k-mesh than the energies' moved an energy of adsorption by up to 0.010 eV (0.7%), a wider cell (where the site was the same) by 0.01 eV (0.8%), and more held layers by 0.04 eV (3.3%), where the percentages are of those energies' mean size. By rev-vdW-DF2's static energies this ending would take up more Si even at the film's Si-poor limit, so a lone fragment here binds to a face that would probably be partly covered. The solid TiSi2 of a cycle's reactions is the usual form, against which this one's static energy is -0.015 eV an atom in rev-vdW-DF2. The film is taken to be this form of the crystal, though it may grow in another, or be amorphous.", "method": "Plane-wave PAW DFT in our DFT code. rev-vdW-DF2 made the structures and vibrations, from starts that learned potentials proposed, and r²SCAN+rVV10, optB88-vdW and RPBE are single points on those structures. optB88-vdW is close kin to rev-vdW-DF2, so their agreement shows little, and RPBE has no dispersion, so it binds large fragments too weakly. A star marks what is adsorbed. Each fragment is alone in its cell on a clean face, where a film that grows is crowded and rough. Energies are electronic, with no zero-point energy unless they say so. The slab is Ti30Si60, with its lowest 50 atoms held, in a cell of 1.36 nm² by 27.5 Å, with a dipole correction. Its k-mesh is 2×2 shifted for structures and 3×3 for energies, which are extrapolated from a Gaussian smearing of 0.2 eV. Each energy had a search for lower electronic states. rev-vdW-DF2's also tested for a magnet, and the other methods have spin only where it found one. Wavenumbers are with the slab held still, so by the reduced mass the stretch of a bond to one of its atoms is too low, by up to about half where that atom is much the lighter. Reactants and products are each at their lowest found, and apart, from runs that aren't among those timed here. For a metal complex that any cycle doses, a whole silane, H2, O2, O3 and N2O, that is only among the forms in which it lands from the gas. Free molecules and solids were relaxed in rev-vdW-DF2 too, in cells and meshes of their own, and each method has one cutoff for them and the slab. Atoms count as bonded within 1.22 times the sum of their covalent radii plus 0.1 Å, and hollows of different stacking aren't told apart.", "search": "The learned potential PET-MAD began 36 scans and 80 guesses with the bonds half made, and refined the lowest. Another learned potential climbed from 32 copies of the lowest tops. DFT tried 3 of the lowest paths, and a lower one may exist. Moves between sites and conformers are taken to be faster than the step. One calculator jumped between all these structures, which is the likely cause of any warning on its trajectory's energy.", "known_errors": ["Against 15 barriers of small molecules on Ru, Rh, Ir and NiAl, derived from measurements (three are those of functionals that match molecular beams, one of them RPBE), the mean absolute error was 0.41 eV (46% of the mean size) in rev-vdW-DF2, 0.50 (55%) in r²SCAN+rVV10, 0.35 (39%) in optB88-vdW and 0.16 (18%) in RPBE. On average rev-vdW-DF2 put the 7 from the gas 0.56 eV (77%) too low, the 5 splittings on the surface 0.29 eV (31%) too low and the 3 recombinations 0.28 eV (22%) too high. In rev-vdW-DF2, 29 differences between them of over 0.2 eV (0.87 on average) were 58% off, and 86% had the right sign. So rev-vdW-DF2 missed our pass mark (0.2 eV and 25%, with differences under 50% off and 85% right in sign). RPBE met it. Trends between faces are barely tested. No measured case had a halogen, a precursor or a large ligand, or was on Mo or a silicide.", "A random 162 steps were searched again on PET-MAD alone, about three times as hard and from another seed. In rev-vdW-DF2 its top was over 0.1 eV lower (about 14% of a typical barrier) in 24, and that much higher in 11. Only 10 of the lower ones were converged saddles that lead to the products, and those were at most 0.5 eV lower.", "As a test of the program alone, VASP made r²SCAN+rVV10 single points on the same structures for 1099 steps of smaller fragments without spin. Its barriers differed from our DFT code's by a mean 0.004 eV (0.6% of their mean size), and by at most 0.03."], "outcome": "On the lowest proposed path DFT couldn't converge this step's saddle, so the barrier is only an estimate, which may be too high or too low. The top is no stationary point: DFT relaxed it with its reacting coordinates held where PET-MAD's path was highest, and with springs on any other bond within the adsorbate that was about to part. Its distances from the slab were held too, as a first relaxation slid away from that point or was otherwise unsound. ", "in_rev-vdW-DF2": {"apart": {"SiFI3*": "no bond to the slab", "F*": "F to 1 Si and 1 Ti", "SiI3*": "I to 1 Si and 1 Ti; Si to 1 Si and 1 Ti; I to 1 Si and 2 Ti"}, "at_the_top": {"bonds_to_the_slab_Å": {"I4–Si(s)": [2.73], "I4–Ti(s)": [2.86]}, "own_bonds_Å": {"F1–Si2": 1.61, "Si2–I3": 2.56, "Si2–I4": 2.79, "Si2–I5": 2.54}, "bader_charge_e": -0.37, "bader_charges_e": {"F1": -0.86, "Si2": 1.47, "I3": -0.36, "I4": -0.25, "I5": -0.37}, "work_function_eV": {"clean": 4.95, "with_it": 5.16}, "d_band_centre_of_the_bonded_atoms_when_clean_eV": 1.01, "largest_move_of_a_slab_atom_Å": 0.3, "wavenumbers_cm-1": "18i 13i 13 20 29 52 60 66 77 109 150 163 314 327 836", "structure_Å": "F1 0.00 0.00 4.73; Si2 0.47 0.30 3.22; I3 -0.02 2.80 3.04; I4 -1.03 -1.49 1.70; I5 2.98 -0.11 3.24; Ti(s) -0.28 -0.67 -0.93; Si(s) -2.14 -2.82 -0.40"}}, "notes": ["SiFI3* is taken as it lands from the gas, with no full bond from its Si to the slab. A form with one may be much lower, and may be the one in which it lands on another face.", "In RPBE the reactant lies above the free molecule at this structure, so that method's rates here mean little.", "In rev-vdW-DF2 the top lies below the reactants or the products, so the barrier is only the rise to the higher of those."], "notes_on_the_results": {"doubts": ["SiI3* moves an atom of the slab by 1.19 Å, so it doesn't simply lie on the face as that was cut."]}, "run_times": ["a search for a fragment's poses with the learned potential PET-MAD (95 atoms): 371 s on 16 vCPUs (AMD EPYC).", "a search for a step's saddles with the learned potential PET-MAD (95 atoms): 3,547 s on 16 vCPUs (AMD EPYC).", "rev-vdW-DF2 search for a saddle and its ends in our DFT code, with the learned potential PET-MAD choosing the steps (95 atoms): 1,422 s on 16 vCPUs (AMD EPYC).", "rev-vdW-DF2 relaxation of a slab in our DFT code (90 atoms): 52 s on 16 vCPUs (Intel Xeon).", "rev-vdW-DF2 single point on a slab in our DFT code, with a search for lower electronic states, 3 runs (90 to 95 atoms): 22 to 720 s each on 16 vCPUs (AMD EPYC, Intel Xeon).", "r²SCAN+rVV10 single point on a slab in our DFT code, with a search for lower electronic states, 2 runs (90 to 95 atoms): 124 to 183 s each on 16 vCPUs (AMD EPYC).", "optB88-vdW single point on a slab in our DFT code, with a search for lower electronic states, 2 runs (90 to 95 atoms): 63 to 68 s each on 16 vCPUs (AMD EPYC, Intel Xeon).", "RPBE single point on a slab in our DFT code, with a search for lower electronic states, 2 runs (90 to 95 atoms): 38 to 43 s each on 16 vCPUs (AMD EPYC).", "searches for saddles and their ends with a learned potential, and not DFT (95 atoms): 28 s on one shared H100.", "rev-vdW-DF2 relaxation of a held top in our DFT code, with the learned potential PET-MAD choosing the steps (95 atoms): 205 s on 16 vCPUs (Intel Xeon).", "rev-vdW-DF2 force constants of an adsorbate by finite differences in our DFT code (95 atoms): 437 s on 16 vCPUs (AMD EPYC)."]}